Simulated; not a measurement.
{"formula": "PdPt2F9", "space_group": "C2", "property": "orbital make-up of the electronic states", "method": {"name": "r²SCAN, with Löwdin's projections of the states", "program": "our DFT code", "known_error": "In our tests on 61 crystals, our DFT code and VASP agreed within 0.05 eV on a centre and 1 point on a share nine times in ten, but another choice of orbitals often changes a share by 10 to 60% of itself, and typically moves a centre by 0.1 eV, or by 0.3 for an early metal's d and 0.7 for a metal's p."}, "notes": ["Our DFT code projects the states on free atoms' orbitals, made orthogonal by Löwdin's method, and our own script averages over energy, so counts and shares are approximate.", "A shell's centre is the mean energy of the middle 80% of its filled states, over all its element's atoms, and its marks are the means around their 10% and 90% points. Its count includes its share of the bonds, so a formally empty shell has one too.", "What a shell has below the lowest energy that is counted, as in the 2s bands of N, O and F, is left out, so its count can be short.", "Energies are from the valence-band top, and states are counted down to −12 eV. A shell may have gaps between its marks, so its centre is a mean and needn't be a level. Weight in a distant band can pull a mark far out, and the centre too.", "The shares of the highest filled and the lowest empty state are means over any states that are degenerate with them. Those within 0.3 eV can differ, since a flatter band nearby can outweigh that state.", "The rest of the states lies in shells that aren't named, such as most elements' outer s, or in no orbital, as between the atoms. Most metals' empty p shells aren't projected on, so their neighbours' counts and shares take in part of that weight.", "These states are calculated without spin–orbit coupling, which would split Pt 5d.", "The remaining notes are on the crystal's structure and ground state.", "r²SCAN can choose the wrong magnetic order, or give one to a crystal that really has none."], "caution": "The crystal's structure or ground state is in some doubt; see the notes after the results.", "structure": {"cell": {"a": 8.879, "b": 4.937, "c": 7.528, "beta": 92.85}, "sites": [["Pd", "2a", 0, 0, 0], ["Pt", "4c", 0.1709, 0.4665, 0.6526], ["F", "2b", 0, 0.3018, 0.5], ["F", "4c", 0.0334, 0.6407, 0.8071], ["F", "4c", 0.165, 0.1168, 0.2006], ["F", "4c", 0.1689, 0.7992, 0.4988], ["F", "4c", 0.1699, 0.1541, 0.8053]], "relaxed_in": "r²SCAN", "starting_structure": "a calculated one, made by putting other elements into a structure from the Materials Project or the Crystallography Open Database and relaxing it with the learned potential PET-OMat"}, "values": {"filled_shells": {"Pd 4d": {"electrons_per_atom": 8.6, "centre_eV": -1.32, "lower_mark_eV": -4.5, "upper_mark_eV": -0.4}, "Pt 5d": {"electrons_per_atom": 7.5, "centre_eV": -4.66, "lower_mark_eV": -8.4, "upper_mark_eV": -1.9}, "F 2p": {"electrons_per_atom": 5.5, "centre_eV": -5.57, "lower_mark_eV": -8.1, "upper_mark_eV": -3.0}}, "shares_within_0.3_eV_of_the_valence_band_top_percent": {"Pd 4d": 69, "F 2p": 15, "Pt 5d": 12, "the rest": 3}, "shares_within_0.3_eV_of_the_conduction_band_bottom_percent": {"Pt 5d": 49, "F 2p": 29, "Pd 4d": 16, "the rest": 6}, "shares_of_the_highest_filled_state_percent": {"Pd 4d": 79, "F 2p": 12, "Pt 5d": 6, "the rest": 3}, "shares_of_the_lowest_empty_state_percent": {"Pt 5d": 50, "F 2p": 28, "Pd 4d": 15, "the rest": 6}, "other_spins_edge_below_the_valence_band_top_eV": 0.68, "other_spins_edge_above_the_conduction_band_bottom_eV": 0.14, "top_and_bottom_have_opposite_spins": false}, "ground_state": {"method": "r²SCAN", "program": "our DFT code", "energy_above_hull_meV_per_atom": 79, "magnetic_order": "ferromagnetic", "kind_of_order_is_decided_in_this_method": null}, "notes_on_the_results": {"notes": ["The remaining notes are on the crystal's structure and ground state.", "The crystal's relaxation began in space group P321 with 12 atoms in the primitive cell, and didn't keep that symmetry.", "Without a U, the gap in r²SCAN of a compound with moments on an open d shell can be several times too narrow.", "Another kind of magnetic order may lie about as low."]}, "run_times": {"this_property": ["Our DFT code, r²SCAN single point with density of states (12 atoms, 196 k-points, 1,352-point k-mesh for the density of states, spin-polarised): 8.3 min on 4 vCPUs (Intel Xeon)."]}}